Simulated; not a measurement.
{"formula": "NpSnCl6", "space_group": "R-3", "property": "Mössbauer parameters", "of": {"nucleus": "119Sn"}, "method": {"name": "r²SCAN", "program": "dft", "known_error": "In our tests its isomer shifts missed 27 measured ones by 0.12 mm/s on average, and its splittings were typically a quarter off, and too large for tin(II)."}, "notes": ["The parameters are for atoms at rest. Velocities are for the γ ray of 23.87 keV. They are calculated without the U, on the structure and in the magnetic order that r²SCAN+U gave. The splitting has the sign of eQVzz, for the excited level's tabulated quadrupole moment Q of −132 mb (Stone, IAEA, INDC(NDS)-0833, 2021).", "The hyperfine field rests on the calculated magnetic order, leaves out its orbital and dipolar parts, and isn't given as a value. At Sb in Pd₂MnSb it was 15% too large (Phys. Rev. C 13, OSTI 7362589).", "The isomer shift is against CaSnO₃ or SnO₂, from the density at the nucleus by a straight line that is fitted to the measured shifts of 27 sites. How well it ranks similar crystals hasn't been tested.", "Spin–orbit coupling is left out, which can move the gradients at and beside Np and Sn. In our tests it moved some heavy elements' by next to nothing, and Bi's in Bi₂Se₃ by over half.", "The gradients are those of the magnetic state, whose order, uneven filling of the orbitals or slight distortion can give a site a gradient or an asymmetry that the structure's symmetry forbids.", "The remaining notes are on the crystal's structure and ground state.", "The ground state's moments on neptunium are the spins alone, without the orbital moments that spin–orbit coupling brings. The real moments on neptunium, and their order, may be quite different, or they may vanish.", "r²SCAN+U can choose the wrong magnetic order, or give one to a crystal that really has none."], "caution": "The crystal's structure or ground state is in some doubt; see the notes after the results.", "structure": {"cell": {"a": 6.683, "c": 18.792}, "sites": [["Np", "3a", 0, 0, 0], ["Sn", "3b", 0, 0, 0.5], ["Cl", "18f", 0.0112, 0.3261, 0.9195]], "relaxed_in": "r²SCAN+U (U = 1 eV on Np)", "starting_structure": "a calculated one from the Open Quantum Materials Database"}, "values": {"sites": {"Sn": {"isomer_shift_mm_per_s": 4.31, "quadrupole_splitting_mm_per_s": 0.03, "Vzz_1e21_V_per_m2": -0.34, "asymmetry": 0, "Vzz_axis": "along c", "contact_hyperfine_field_T": null}}}, "ground_state": {"method": "r²SCAN+U", "program": "dft", "energy_above_hull_meV_per_atom": 74, "magnetic_order": "ferromagnetic", "kind_of_order_is_decided_in_this_method": false}, "notes_on_the_results": {"notes": ["At Sn the calculation gives a contact hyperfine field of −18.3 T, counted as positive along the crystal's net spin moment.", "By Löwdin's projections, Sn's valence shell holds 1.93 s and 1.24 p electrons, of which the p orbital along the axis of Vzz holds 0.42 electrons, and the two across it 0.41 each on average. These counts move charge from anions to cations, so they compare only between sites with like neighbours, and to about 0.03 electron. In our tests an imbalance of under 0.2 electron followed the gradient poorly. In a few test crystals an s electron was worth about +3.6 mm/s of shift, and a p electron −0.4.", "The remaining notes are on the crystal's structure and ground state.", "The magnetic order is undecided, since the lowest states are too close to rank with confidence.", "The gap depends on the order: in r²SCAN+U and on the same k-points, another state, with opposed spins and no net moment, has a gap that is 0.08 eV wider.", "The electrons with a U may settle in several states, and this is the lowest that a search found in this cell."]}, "run_times": {"this_property": ["r²SCAN single point, 3 runs (8 atoms, spin-polarised): from 13 s (50 k-points) to 35 s (196 k-points) on 4 vCPUs (AMD EPYC), summing to 76 s.", "r²SCAN single point with electric field gradients (8 atoms, 196 k-points, spin-polarised): 28 s on 4 vCPUs (AMD EPYC).", "Together these used 6.9 vCPU-minutes."]}}